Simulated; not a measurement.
{"formula": "RbBa2P5O15", "space_group": "Pc", "property": "orbital make-up of the electronic states", "method": {"name": "r²SCAN, with Löwdin's projections of the states", "program": "our DFT code", "known_error": "In our tests on 61 crystals, our DFT code and VASP agreed within 0.05 eV on a centre and 1 point on a share nine times in ten, but another choice of orbitals often changes a share by 10 to 60% of itself, and typically moves a centre by 0.1 eV, or by 0.3 for an early metal's d and 0.7 for a metal's p."}, "notes": ["Our DFT code projects the states on free atoms' orbitals, made orthogonal by Löwdin's method, and our own script averages over energy, so counts and shares are approximate.", "A shell's centre is the mean energy of the middle 80% of its filled states, over all its element's atoms, and its marks are the means around their 10% and 90% points. Its count includes its share of the bonds, so a formally empty shell has one too.", "Energies are from the valence-band top, and states are counted down to −12 eV, or −17 for Rb 4p and Ba 5p. A shell may have gaps between its marks, so its centre is a mean and needn't be a level. Weight in a distant band can pull a mark far out, and the centre too.", "The shares of the highest filled and the lowest empty state are means over any states that are degenerate with them. Those within 0.3 eV can differ, since a flatter band nearby can outweigh that state.", "The empty d shell of Ba is projected on for the shares, and not for the counts.", "The d shell of Ba is wide enough to take in part of the neighbours' states, so its weight in the filled states can be too high.", "These states are calculated without spin–orbit coupling, which would split Ba 5p and Rb 4p.", "The remaining notes are on the crystal's structure and ground state.", "The gap in r²SCAN is typically 20 to 30% too narrow, by our tests."], "caution": "Some of these results are doubtful; see the notes after them.", "values": {"filled_shells": {"Rb 4p": {"electrons_per_atom": 6.0, "centre_eV": -7.86, "lower_mark_eV": -8.0, "upper_mark_eV": -7.7}, "Ba 5p": {"electrons_per_atom": 5.9, "centre_eV": -9.76, "lower_mark_eV": -10.0, "upper_mark_eV": -8.3}, "P 3p": {"electrons_per_atom": 1.2, "centre_eV": -5.46, "lower_mark_eV": -10.1, "upper_mark_eV": -1.7}, "O 2p": {"electrons_per_atom": 5.1, "centre_eV": -2.63, "lower_mark_eV": -7.1, "upper_mark_eV": -0.4}}, "shares_within_0.3_eV_of_the_valence_band_top_percent": {"O 2p": 97, "Ba 5d": 1, "P 3p": 1, "the rest": 2}, "shares_within_0.3_eV_of_the_conduction_band_bottom_percent": {"Ba 5d": 11, "O 2p": 4, "P 3p": 1, "the rest": 85}, "shares_of_the_highest_filled_state_percent": {"O 2p": 97, "Ba 5d": 1, "the rest": 2}, "shares_of_the_lowest_empty_state_percent": {"Ba 5d": 8, "O 2p": 2, "the rest": 89}}, "structure": {"cell": {"a": 8.716, "b": 7.334, "c": 13.935, "beta": 128.48}, "sites": [["Rb", "2a", 0, 0.1412, 0.0004], ["Ba", "2a", 0.1829, 0.3402, 0.3788], ["Ba", "2a", 0.5922, 0.3707, 0.2904], ["P", "2a", 0.0921, 0.3933, 0.6082], ["P", "2a", 0.3924, 0.158, 0.985], ["P", "2a", 0.4161, 0.152, 0.7836], ["P", "2a", 0.7601, 0.3456, 0.6195], ["P", "2a", 0.8058, 0.0494, 0.1866], ["O", "2a", 0.1987, 0.455, 0.1986], ["O", "2a", 0.2353, 0.2242, 0.646], ["O", "2a", 0.2953, 0.013, 0.4789], ["O", "2a", 0.3289, 0.2117, 0.8533], ["O", "2a", 0.361, 0.3239, 0.0338], ["O", "2a", 0.4242, 0.049, 0.2773], ["O", "2a", 0.5777, 0.3591, 0.4899], ["O", "2a", 0.5896, 0.2674, 0.8291], ["O", "2a", 0.621, 0.1231, 0.0555], ["O", "2a", 0.7587, 0.1634, 0.6816], ["O", "2a", 0.8112, 0.1244, 0.2882], ["O", "2a", 0.8167, 0.4961, 0.7075], ["O", "2a", 0.9364, 0.2987, 0.616], ["O", "2a", 0.979, 0.0825, 0.1922], ["O", "2a", 0.9947, 0.435, 0.4769]], "relaxed_in": "r²SCAN", "starting_structure": "a measured one from the Crystallography Open Database"}, "ground_state": {"method": "r²SCAN", "program": "our DFT code", "energy_above_hull_meV_per_atom": 5, "magnetic_order": "none"}, "notes_on_the_results": {"notes": ["What a shell has below the lowest energy that is counted, as in the 2s bands of N, O and F, is left out, so its count can be short. That limit may run through a band here, so the marks and centres of P 3p may depend on it.", "The highest energy at which Rb 4p holds most of the states is −7.78 eV, and the next band begins 1.65 eV above that. The highest energy at which Ba 5p holds most of the states is −9.48 eV, with no empty range between that and the next filled states.", "The rest of the states lies in shells that aren't named, such as most elements' outer s, or in no orbital, as between the atoms. At the conduction-band bottom it is so large that the named shells are a poor description. Most metals' empty p shells aren't projected on, so their neighbours' counts and shares take in part of that weight."]}, "run_times": {"this_property": ["Our DFT code, r²SCAN single point with density of states, 2 runs (46 atoms, 36 k-points, 280-point k-mesh for the density of states): 4.6 to 5.6 min each on 16 vCPUs (AMD EPYC).", "Of these, the runs added for the analysis of the shells (methods run: r²SCAN) used 73 vCPU-minutes.", "Of these, the runs added for the analysis of the band edges (methods run: r²SCAN) used 89 vCPU-minutes.", "A calculation may also rest on runs that weren't added for it."]}}